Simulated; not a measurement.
{"material": "Si₀.₈₇₅Ge₀.₁₂₅/Si₀.₆₅₆₂₅Ge₀.₃₄₃₇₅ on Si(001)", "family": "junctions of silicon, germanium and tin", "design": {"substrate": "Si", "face": "001", "first": "Si0.875Ge0.125", "second": "Si0.65625Ge0.34375"}, "junction": "Si₀.₈₇₅Ge₀.₁₂₅/Si₀.₆₅₆₂₅Ge₀.₃₄₃₇₅ on Si(001)", "substrate": "Si", "face": "001", "method": "VASP. Each layer is strained to the substrate's lattice and relaxed in r²SCAN+rVV10. Its band edges are HSE06's, plus the shift that spin–orbit coupling gives the valence edge in r²SCAN. A superlattice of the two, relaxed in r²SCAN, lines them up. An alloy's conduction edge is the centre of its lowest unfolded valley. Its valence edge comes from the centre of its cell's three top levels, split again by the standard three-band formula, with its parents' calculated splitting under this strain and the cell's own strength of spin–orbit coupling.", "check_against_measurements": {"summary": "Against 19 measured junctions on (001), the barrier for holes missed by 0.10 eV on average, which passed narrowly. Most were measured by only one laboratory each, 17 have pure silicon as one side, and only three differ in tin, by up to 10%. The four barriers for electrons all join silicon to alloys with at most 35% germanium, so those in germanium-rich or tin alloys are unchecked, as are junctions of germanium with its tin alloys, the (110) face and the gaps.", "properties": {"barrier for holes": {"bar": "met", "least_change_taken_as_resolved": "0.2 eV"}, "barrier for electrons": {"bar": "missed, with only four measured junctions against the six needed, though those were 0.05 eV off on average", "least_change_taken_as_resolved": "0.2 eV"}}}, "limits": "The atoms are at rest and the interfaces abrupt. Each layer is taken as coherent and uniform, whether or not it could be grown so. This method's gaps are mostly too small, by up to about 0.3 eV in cubic III–V compounds, 0.5 in cubic II–VI ones and 0.9 in ZnO, so it can close a narrow gap that is really open. Against the centre of the top levels in cells of 256 atoms, in r²SCAN without spin–orbit coupling, an alloy's valence edge was mostly within 0.04 eV, but up to 0.12 too low in alloys of very unlike anions, whose highest, partly localised level lay up to 0.18 above it. The small cell also mixes the valleys, so the conduction edge can lie 0.3 eV above the cell's lowest level, and is then uncertain by about 0.1.", "definition": "A barrier is the step in energy that a carrier meets in passing from the first layer into the second, as the mean of the superlattice's two interfaces. For electrons it is the second layer's conduction edge less the first's, and for holes the first layer's valence edge less the second's.", "barriers_eV": {"HSE06": {"electrons": 0.08, "holes": -0.208}, "HSE06 with spin–orbit coupling": {"electrons": 0.08, "holes": -0.227}}, "alignment_as_calculated": "of type II, with electrons in the first layer and holes in the second, whose edges lie 0.80 eV apart, though its smaller barrier is near enough to zero for the method's error to change the type", "first_layer": {"material": "Si0.875Ge0.125", "cell": "one special quasirandom structure of 32 atoms", "unstrained_a_by_Vegards_law_A": 5.459, "mean_strain_in_plane_percent": -0.49, "strain_along_growth_axis_percent": 0.29, "mean_tensile_stress_in_plane_GPa": -0.7, "mean_bond_lengths_A": {"Ge–Ge": 2.422, "Si–Ge": 2.383, "Si–Si": 2.35}, "band_gap_eV": {"HSE06": 1.05, "HSE06 with spin–orbit coupling": 1.022}, "HSE06_valleys_above_conduction_edge_eV": {"Δ": [0.0, 0.0, 0.07], "X": [0.08, 0.12, 0.16], "L": [0.98, 0.98, 0.99, 0.98], "Γ": [2.13]}, "splitting_of_top_two_valence_bands_from_its_parents_under_this_strain_eV": 0.032, "small_cells_own_highest_level_above_the_valence_edge_eV": -0.001, "structure_before_relaxing": {"cell_A": [[7.682, 0.0, 0.0], [0.0, 7.682, 0.0], [0.0, 0.0, 10.969]], "symbols": ["Si", "Si", "Si", "Si", "Si", "Si", "Si", "Si", "Si", "Si", "Si", "Si", "Si", "Si", "Si", "Si", "Si", "Si", "Si", "Ge", "Si", "Ge", "Si", "Ge", "Si", "Si", "Si", "Si", "Si", "Si", "Ge", "Si"], "positions_A": [[0.0, 0.0, 0.686], [1.92, 0.0, 2.057], [1.92, 1.92, 3.428], [0.0, 1.92, 4.799], [0.0, 0.0, 6.17], [1.92, 0.0, 7.541], [1.92, 1.92, 8.912], [0.0, 1.92, 10.283], [0.0, 3.841, 0.686], [1.92, 3.841, 2.057], [1.92, 5.762, 3.428], [0.0, 5.762, 4.799], [0.0, 3.841, 6.17], [1.92, 3.841, 7.541], [1.92, 5.762, 8.912], [0.0, 5.762, 10.283], [3.841, 0.0, 0.686], [5.762, 0.0, 2.057], [5.762, 1.92, 3.428], [3.841, 1.92, 4.799], [3.841, 0.0, 6.17], [5.762, 0.0, 7.541], [5.762, 1.92, 8.912], [3.841, 1.92, 10.283], [3.841, 3.841, 0.686], [5.762, 3.841, 2.057], [5.762, 5.762, 3.428], [3.841, 5.762, 4.799], [3.841, 3.841, 6.17], [5.762, 3.841, 7.541], [5.762, 5.762, 8.912], [3.841, 5.762, 10.283]]}, "structure_after_relaxing": {"cell_A": [[7.682, 0.0, 0.0], [0.0, 7.682, 0.0], [0.0, 0.0, 10.95]], "symbols": ["Si", "Si", "Si", "Si", "Si", "Si", "Si", "Si", "Si", "Si", "Si", "Si", "Si", "Si", "Si", "Si", "Si", "Si", "Si", "Ge", "Si", "Ge", "Si", "Ge", "Si", "Si", "Si", "Si", "Si", "Si", "Ge", "Si"], "positions_A": [[0.004, 0.0, 0.683], [1.913, -0.003, 2.058], [1.897, 1.924, 3.397], [0.007, 1.924, 4.779], [0.028, -0.001, 6.129], [1.913, -0.007, 7.528], [1.898, 1.921, 8.876], [0.005, 1.925, 10.267], [0.007, 3.842, 0.688], [1.913, 3.845, 2.058], [1.916, 5.758, 3.423], [0.004, 5.758, 4.786], [0.004, 3.841, 6.149], [1.914, 3.848, 7.529], [1.916, 5.761, 8.902], [0.027, 5.759, 10.289], [3.837, -0.019, 0.709], [5.769, -0.007, 2.053], [5.785, 1.92, 3.401], [3.834, 1.923, 4.78], [3.813, -0.021, 6.154], [5.768, 0.017, 7.506], [5.785, 1.944, 8.895], [3.838, 1.925, 10.269], [3.834, 3.861, 0.714], [5.769, 3.849, 2.053], [5.765, 5.762, 3.428], [3.837, 5.757, 4.787], [3.837, 3.86, 6.175], [5.769, 3.824, 7.508], [5.764, 5.736, 8.924], [3.813, 5.759, 10.292]]}}, "second_layer": {"material": "Si0.65625Ge0.34375", "cell": "one special quasirandom structure of 32 atoms", "unstrained_a_by_Vegards_law_A": 5.507, "mean_strain_in_plane_percent": -1.36, "strain_along_growth_axis_percent": 0.82, "mean_tensile_stress_in_plane_GPa": -2.2, "mean_bond_lengths_A": {"Ge–Ge": 2.421, "Si–Ge": 2.379, "Si–Si": 2.346}, "band_gap_eV": {"HSE06": 0.922, "HSE06 with spin–orbit coupling": 0.875}, "HSE06_valleys_above_conduction_edge_eV": {"Δ": [0.0, 0.0, 0.18], "X": [0.13, 0.13, 0.27], "L": [0.77, 0.76, 0.75, 0.77], "Γ": [2.11]}, "splitting_of_top_two_valence_bands_from_its_parents_under_this_strain_eV": 0.068, "small_cells_own_highest_level_above_the_valence_edge_eV": -0.002, "structure_before_relaxing": {"cell_A": [[7.682, 0.0, 0.0], [0.0, 7.682, 0.0], [0.0, 0.0, 11.157]], "symbols": ["Si", "Si", "Si", "Ge", "Si", "Si", "Si", "Si", "Ge", "Ge", "Ge", "Si", "Ge", "Si", "Si", "Si", "Si", "Ge", "Ge", "Si", "Si", "Si", "Si", "Ge", "Ge", "Si", "Ge", "Si", "Si", "Si", "Ge", "Si"], "positions_A": [[0.0, 0.0, 0.697], [1.92, 0.0, 2.092], [1.92, 1.92, 3.487], [0.0, 1.92, 4.881], [0.0, 0.0, 6.276], [1.92, 0.0, 7.67], [1.92, 1.92, 9.065], [0.0, 1.92, 10.46], [0.0, 3.841, 0.697], [1.92, 3.841, 2.092], [1.92, 5.762, 3.487], [0.0, 5.762, 4.881], [0.0, 3.841, 6.276], [1.92, 3.841, 7.67], [1.92, 5.762, 9.065], [0.0, 5.762, 10.46], [3.841, 0.0, 0.697], [5.762, 0.0, 2.092], [5.762, 1.92, 3.487], [3.841, 1.92, 4.881], [3.841, 0.0, 6.276], [5.762, 0.0, 7.67], [5.762, 1.92, 9.065], [3.841, 1.92, 10.46], [3.841, 3.841, 0.697], [5.762, 3.841, 2.092], [5.762, 5.762, 3.487], [3.841, 5.762, 4.881], [3.841, 3.841, 6.276], [5.762, 3.841, 7.67], [5.762, 5.762, 9.065], [3.841, 5.762, 10.46]]}, "structure_after_relaxing": {"cell_A": [[7.682, 0.0, 0.0], [0.0, 7.682, 0.0], [0.0, 0.0, 11.105]], "symbols": ["Si", "Si", "Si", "Ge", "Si", "Si", "Si", "Si", "Ge", "Ge", "Ge", "Si", "Ge", "Si", "Si", "Si", "Si", "Ge", "Ge", "Si", "Si", "Si", "Si", "Ge", "Ge", "Si", "Ge", "Si", "Si", "Si", "Ge", "Si"], "positions_A": [[0.033, 0.007, 0.662], [1.925, 0.021, 2.061], [1.949, 1.885, 3.474], [0.029, 1.89, 4.866], [0.002, -0.021, 6.277], [1.921, -0.007, 7.635], [1.9, 1.914, 8.992], [0.001, 1.896, 10.369], [-0.017, 3.835, 0.662], [1.92, 3.821, 2.112], [1.921, 5.802, 3.504], [0.0, 5.789, 4.894], [0.01, 3.862, 6.278], [1.944, 3.847, 7.666], [1.927, 5.768, 9.018], [0.028, 5.786, 10.396], [3.809, -0.02, 0.678], [5.759, -0.009, 2.031], [5.731, 1.934, 3.473], [3.812, 1.915, 4.888], [3.837, 0.006, 6.261], [5.761, 0.019, 7.609], [5.782, 1.905, 8.991], [3.841, 1.891, 10.373], [3.859, 3.864, 0.68], [5.763, 3.849, 2.083], [5.761, 5.748, 3.503], [3.841, 5.765, 4.915], [3.829, 3.833, 6.262], [5.737, 3.82, 7.64], [5.755, 5.775, 9.019], [3.813, 5.79, 10.401]]}}, "superlattice_before_relaxing": {"cell_A": [[7.682, 0.0, 0.0], [0.0, 7.682, 0.0], [0.0, 0.0, 33.081]], "symbols": ["Si", "Si", "Si", "Si", "Si", "Si", "Si", "Si", "Si", "Si", "Si", "Si", "Si", "Si", "Si", "Si", "Si", "Si", "Si", "Ge", "Si", "Ge", "Si", "Ge", "Si", "Si", "Si", "Si", "Si", "Si", "Ge", "Si", "Si", "Si", "Si", "Si", "Si", "Si", "Si", "Si", "Si", "Si", "Si", "Ge", "Si", "Si", "Si", "Si", "Si", "Si", "Si", "Ge", "Si", "Si", "Si", "Si", "Ge", "Ge", "Ge", "Si", "Ge", "Si", "Si", "Si", "Si", "Ge", "Ge", "Si", "Si", "Si", "Si", "Ge", "Ge", "Si", "Ge", "Si", "Si", "Si", "Ge", "Si", "Si", "Si", "Si", "Ge", "Ge", "Ge", "Ge", "Si", "Si", "Ge", "Ge", "Si", "Ge", "Si", "Ge", "Si"], "positions_A": [[0.004, 0.0, 0.683], [1.913, 7.679, 2.058], [1.897, 1.924, 3.397], [0.007, 1.924, 4.779], [0.028, 7.681, 6.129], [1.913, 7.675, 7.528], [1.898, 1.921, 8.876], [0.005, 1.925, 10.267], [0.007, 3.842, 0.688], [1.913, 3.845, 2.058], [1.916, 5.758, 3.423], [0.004, 5.758, 4.786], [0.004, 3.841, 6.149], [1.914, 3.848, 7.529], [1.916, 5.761, 8.902], [0.027, 5.759, 10.289], [3.837, 7.663, 0.709], [5.769, 7.675, 2.053], [5.785, 1.92, 3.401], [3.834, 1.923, 4.78], [3.813, 7.661, 6.154], [5.768, 0.017, 7.506], [5.785, 1.944, 8.895], [3.838, 1.925, 10.269], [3.834, 3.861, 0.714], [5.769, 3.849, 2.053], [5.765, 5.762, 3.428], [3.837, 5.757, 4.787], [3.837, 3.86, 6.175], [5.769, 3.824, 7.508], [5.764, 5.736, 8.924], [3.813, 5.759, 10.292], [0.004, 0.0, 11.632], [1.913, 7.679, 13.007], [1.897, 1.924, 14.346], [0.007, 1.924, 15.729], [0.007, 3.842, 11.637], [1.913, 3.845, 13.008], [1.916, 5.758, 14.373], [0.004, 5.758, 15.736], [3.837, 7.663, 11.659], [5.769, 7.675, 13.002], [5.785, 1.92, 14.351], [3.834, 1.923, 15.729], [3.834, 3.861, 11.664], [5.769, 3.849, 13.003], [5.765, 5.762, 14.378], [3.837, 5.757, 15.737], [0.033, 0.007, 17.086], [1.925, 0.021, 18.486], [1.949, 1.885, 19.899], [0.029, 1.89, 21.29], [0.002, 7.661, 22.701], [1.921, 7.675, 24.059], [1.9, 1.914, 25.416], [0.001, 1.896, 26.793], [7.665, 3.835, 17.087], [1.92, 3.821, 18.537], [1.921, 5.802, 19.929], [0.0, 5.789, 21.319], [0.01, 3.862, 22.702], [1.944, 3.847, 24.09], [1.927, 5.768, 25.443], [0.028, 5.786, 26.82], [3.809, 7.662, 17.103], [5.759, 7.673, 18.455], [5.731, 1.934, 19.897], [3.812, 1.915, 21.312], [3.837, 0.006, 22.686], [5.761, 0.019, 24.033], [5.782, 1.905, 25.415], [3.841, 1.891, 26.798], [3.859, 3.864, 17.104], [5.763, 3.849, 18.507], [5.761, 5.748, 19.928], [3.841, 5.765, 21.339], [3.829, 3.833, 22.686], [5.737, 3.82, 24.064], [5.755, 5.775, 25.443], [3.813, 5.79, 26.825], [0.033, 0.007, 28.191], [1.925, 0.021, 29.59], [1.949, 1.885, 31.003], [0.029, 1.89, 32.395], [7.665, 3.835, 28.191], [1.92, 3.821, 29.641], [1.921, 5.802, 31.033], [0.0, 5.789, 32.423], [3.809, 7.662, 28.207], [5.759, 7.673, 29.56], [5.731, 1.934, 31.002], [3.812, 1.915, 32.417], [3.859, 3.864, 28.209], [5.763, 3.849, 29.612], [5.761, 5.748, 31.032], [3.841, 5.765, 32.444]]}, "superlattice_after_relaxing": {"cell_A": [[7.682, 0.0, 0.0], [0.0, 7.682, 0.0], [0.0, 0.0, 33.081]], "symbols": ["Si", "Si", "Si", "Si", "Si", "Si", "Si", "Si", "Si", "Si", "Si", "Si", "Si", "Si", "Si", "Si", "Si", "Si", "Si", "Ge", "Si", "Ge", "Si", "Ge", "Si", "Si", "Si", "Si", "Si", "Si", "Ge", "Si", "Si", "Si", "Si", "Si", "Si", "Si", "Si", "Si", "Si", "Si", "Si", "Ge", "Si", "Si", "Si", "Si", "Si", "Si", "Si", "Ge", "Si", "Si", "Si", "Si", "Ge", "Ge", "Ge", "Si", "Ge", "Si", "Si", "Si", "Si", "Ge", "Ge", "Si", "Si", "Si", "Si", "Ge", "Ge", "Si", "Ge", "Si", "Si", "Si", "Ge", "Si", "Si", "Si", "Si", "Ge", "Ge", "Ge", "Ge", "Si", "Si", "Ge", "Ge", "Si", "Ge", "Si", "Ge", "Si"], "positions_A": [[-0.005, -0.027, 0.725], [1.923, 7.671, 2.063], [1.898, 1.925, 3.39], [0.011, 1.925, 4.776], [0.029, 7.678, 6.121], [1.912, 7.674, 7.524], [1.896, 1.922, 8.869], [0.005, 1.928, 10.259], [0.005, 3.865, 0.706], [1.923, 3.85, 2.053], [1.928, 5.754, 3.427], [0.003, 5.754, 4.775], [0.005, 3.842, 6.144], [1.912, 3.847, 7.524], [1.917, 5.758, 8.896], [0.03, 5.756, 10.282], [3.845, 7.683, 0.703], [5.758, 7.679, 2.072], [5.784, 1.924, 3.41], [3.831, 1.925, 4.781], [3.813, 7.662, 6.154], [5.77, 0.017, 7.502], [5.787, 1.945, 8.889], [3.837, 1.927, 10.262], [3.835, 3.837, 0.685], [5.759, 3.842, 2.051], [5.753, 5.756, 3.428], [3.838, 5.754, 4.797], [3.836, 3.858, 6.177], [5.77, 3.823, 7.503], [5.765, 5.733, 8.92], [3.811, 5.755, 10.286], [0.006, 0.001, 11.613], [1.911, 7.682, 12.99], [1.895, 1.917, 14.344], [-0.003, 1.895, 15.715], [0.008, 3.841, 11.634], [1.91, 3.843, 13.008], [1.91, 5.768, 14.358], [0.005, 5.79, 15.729], [3.835, 7.663, 11.644], [5.771, 7.674, 12.973], [5.788, 1.908, 14.329], [3.845, 1.897, 15.708], [3.834, 3.861, 11.665], [5.772, 3.851, 13.002], [5.772, 5.778, 14.363], [3.836, 5.789, 15.701], [0.028, 0.006, 17.105], [1.93, 0.016, 18.489], [1.953, 1.886, 19.899], [0.031, 1.889, 21.293], [0.003, 7.663, 22.709], [1.921, 7.676, 24.065], [1.901, 1.913, 25.419], [0.002, 1.897, 26.793], [7.659, 3.838, 17.103], [1.923, 3.828, 18.541], [1.923, 5.804, 19.94], [0.001, 5.79, 21.329], [0.011, 3.861, 22.709], [1.945, 3.847, 24.096], [1.927, 5.769, 25.446], [0.029, 5.785, 26.821], [3.814, 7.656, 17.1], [5.754, 7.674, 18.469], [5.727, 1.935, 19.908], [3.81, 1.916, 21.321], [3.836, 0.007, 22.695], [5.761, 0.021, 24.039], [5.782, 1.906, 25.419], [3.84, 1.889, 26.801], [3.865, 3.875, 17.111], [5.761, 3.852, 18.523], [5.76, 5.75, 19.942], [3.84, 5.766, 21.352], [3.829, 3.833, 22.695], [5.737, 3.82, 24.07], [5.754, 5.776, 25.448], [3.811, 5.791, 26.83], [0.034, 0.008, 28.187], [1.918, 0.023, 29.596], [1.942, 1.885, 31.015], [0.021, 1.911, 32.416], [7.667, 3.834, 28.191], [1.92, 3.818, 29.645], [1.916, 5.8, 31.034], [-0.002, 5.768, 32.434], [3.808, 7.662, 28.215], [5.765, 7.674, 29.56], [5.736, 1.935, 30.999], [3.819, 1.911, 32.41], [3.858, 3.863, 28.21], [5.764, 3.849, 29.608], [5.767, 5.746, 31.028], [3.843, 5.768, 32.428]]}, "run_times": ["r²SCAN+rVV10 relaxation of a strained layer in VASP, 2 runs (32 atoms): 632 to 1,036 s each on 16 vCPUs (AMD EPYC, Intel Xeon).", "r²SCAN and HSE06 levels of a strained layer in VASP, 2 runs (32 atoms): 923 to 1,057 s each on 16 vCPUs (AMD EPYC, Intel Xeon).", "r²SCAN levels of a strained layer, without and with spin–orbit coupling, in VASP, 2 runs (32 atoms): 376 to 632 s each on 16 vCPUs (Intel Xeon).", "r²SCAN relaxation of the superlattice in VASP (96 atoms): 482 s on 60 vCPUs (AMD EPYC)."]}